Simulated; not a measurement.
{"step": "Zr(cyclo[C(CH2)CHCHCHCH])* → Zr* + cyclo[C(CH2)CHCHCHCH]*", "face": "D0₂₃-ZrAl₃(110)", "about": "Part of a network of reactions for the thermal atomic layer deposition of ZrAl3 on itself. The slab was cut from the crystal at rev-vdW-DF2's lattice (a = 4.007, c = 17.296 Å), and is 8.6 Å thick, with its lowest 57% of atoms held and Al outermost. In rev-vdW-DF2 it had the lowest surface energy of 26 endings of 5 low-index faces that aren't polar, each in its smallest cell, at chemical potentials midway between those of the film's equilibria with its two neighbouring solids. In rev-vdW-DF2's tests of this slab with Cl, CO and an adatom, a finer k-mesh than the energies' moved an energy of adsorption by up to 0.03 eV (1.9%), a wider cell (where the site was the same) by 0.01 eV (0.7%), and more held layers by 0.05 eV (3.6%), where the percentages are of those energies' mean size. The film is taken to be this form of the crystal, though it may grow in another, or be amorphous.", "method": "Plane-wave PAW DFT in our DFT code. rev-vdW-DF2 made the structures and vibrations, from starts that learned potentials proposed, and r²SCAN+rVV10, optB88-vdW and RPBE are single points on those structures. optB88-vdW is close kin to rev-vdW-DF2, so their agreement shows little, and RPBE has no dispersion, so it binds large fragments too weakly. A star marks what is adsorbed. Each fragment is alone in its cell on a clean face, where a film that grows is crowded and rough. Energies are electronic, with no zero-point energy unless they say so. The slab is Al66Zr18, with its lowest 48 atoms held, in a cell of 1.47 nm² by 25 Å, with a dipole correction. Its k-mesh is 2×2 shifted for structures and 3×3 shifted for energies, which are extrapolated from a Gaussian smearing of 0.2 eV. Each energy had a search for lower electronic states. rev-vdW-DF2's also tested for a magnet, and the other methods have spin only where it found one. Wavenumbers are with the slab held still, so by the reduced mass the stretch of a bond to one of its atoms is too low, by up to about half where that atom is much the lighter. Reactants and products are each at their lowest found, and apart, from runs that aren't among those timed here. Atoms count as bonded within 1.22 times the sum of their covalent radii plus 0.1 Å, and hollows of different stacking aren't told apart.", "search": "The learned potential PET-MAD began 32 scans, and refined the lowest, which it also tried at 24 other places. Another learned potential climbed from 32 copies of the lowest tops. DFT tried 2 of the lowest paths, and a lower one may exist. Moves between sites and conformers are taken to be faster than the step. One calculator jumped between all these structures, which is the likely cause of any warning on its trajectory's energy.", "known_errors": ["Against 15 barriers of small molecules on Ru, Rh, Ir and NiAl, derived from measurements (three are those of functionals that match molecular beams, one of them RPBE), the mean absolute error was 0.41 eV (46% of the mean size) in rev-vdW-DF2, 0.50 (55%) in r²SCAN+rVV10, 0.35 (39%) in optB88-vdW and 0.16 (18%) in RPBE. On average rev-vdW-DF2 put the 7 from the gas 0.56 eV (77%) too low, the 5 splittings on the surface 0.29 eV (31%) too low and the 3 recombinations 0.28 eV (22%) too high. In rev-vdW-DF2, 29 differences between them of over 0.2 eV (0.87 on average) were 58% off, and 86% had the right sign. So rev-vdW-DF2 missed our pass mark (0.2 eV and 25%, with differences under 50% off and 85% right in sign). RPBE met it. Trends between faces are barely tested. No measured case had a halogen, a precursor or a large ligand, or was on Mo or a silicide.", "In all 26 whole reactions that were checked against tabulated enthalpies (of metal halides, carbonyls and RuO₄), all four methods put the way from the gaseous precursor to the film too far uphill, by a mean 1.6 to 1.9 eV a molecule (47% to 57% of the mean size). Their spread doesn't show this error, and how it's shared among the steps is unknown.", "A random 162 steps were searched again on PET-MAD alone, about three times as hard and from another seed. In rev-vdW-DF2 its top was over 0.1 eV lower (about 14% of a typical barrier) in 24, and that much higher in 11. Only 10 of the lower ones were converged saddles that lead to the products, and those were at most 0.5 eV lower.", "As a test of the program alone, VASP made r²SCAN+rVV10 single points on the same structures for 1099 steps of smaller fragments without spin. Its barriers differed from our DFT code's by a mean 0.004 eV (0.6% of their mean size), and by at most 0.03."], "outcome": "The top is a saddle that was converged on DFT's forces, with a negative curvature along its mode. DFT relaxations from its two sides gave the structures before and after it. Those could stop at 0.05 eV/Å, so either may be a shelf and no true minimum.", "top_above_the_reactants_eV": {"rev-vdW-DF2": 2.56, "r²SCAN+rVV10": 2.77, "optB88-vdW": 2.48, "RPBE": 2.68, "range": "0.29 eV, 11% of their mean size (0.29 eV without RPBE)"}, "reaction_energy_eV": {"rev-vdW-DF2": 1.98, "r²SCAN+rVV10": 2.1, "optB88-vdW": 1.94, "RPBE": 2.01, "range": "0.16 eV, 8% of their mean size (0.16 eV without RPBE)", "signs": "agree"}, "rates": {"about": "By transition-state theory, at kT/h over the highest in free energy of the top and the two sides, with no tunnelling, diffusion or count of equivalent paths. Where two fragments meet, a constant is per site, and is to be multiplied by both coverages. The adsorbate's atoms vibrate harmonically on a rigid slab, with imaginary modes and those under 50 cm⁻¹ raised to that, which understates the entropy of what is loosely bound.", "°C": [200, 300, 400], "forward": {"rev-vdW-DF2_zero_point_change_to_the_top_eV": -0.08, "rev-vdW-DF2_prefactor_over_the_top_at_300_°C_per_s": "3.2e+12", "log10_rate_constant_per_s": {"rev-vdW-DF2": [-13.9, -9.3, -6.0], "r²SCAN+rVV10": [-16.2, -11.2, -7.6], "optB88-vdW": [-13.1, -8.6, -5.4], "RPBE": [-15.2, -10.3, -6.9], "range": [3.1, 2.6, 2.2], "range_without_RPBE": [3.1, 2.6, 2.2]}}, "backward": {"rev-vdW-DF2_zero_point_change_to_the_top_eV": -0.03, "rev-vdW-DF2_prefactor_over_the_top_at_300_°C_per_s": "1.1e+12", "log10_rate_constant_per_s": {"rev-vdW-DF2": [6.1, 7.2, 7.9], "r²SCAN+rVV10": [5.2, 6.4, 7.3], "optB88-vdW": [6.6, 7.6, 8.2], "RPBE": [5.2, 6.4, 7.2], "range": [1.4, 1.2, 1.0], "range_without_RPBE": [1.4, 1.2, 0.9]}}}, "in_rev-vdW-DF2": {"apart": {"Zr(cyclo[C(CH2)CHCHCHCH])*": "Zr to 5 Al; C to 1 Al", "Zr*": "Zr to 5 Al and 2 Zr", "cyclo[C(CH2)CHCHCHCH]*": "C to 1 Al (×4)"}, "along_the_path": {"before": {"eV_against_the_top_on_the_structures_mesh": -1.03, "parting_Zr1–C12_Å": 2.45, "bonded": "Zr to 5 Al and 1 Zr; C to 1 Al (×2)"}, "top": {"eV_against_the_top_on_the_structures_mesh": 0.0, "parting_Zr1–C12_Å": 3.39, "bonded": "Zr to 5 Al and 1 Zr; C to 1 Al (×3)"}, "after": {"eV_against_the_top_on_the_structures_mesh": -0.32, "parting_Zr1–C12_Å": 4.73, "bonded": "Zr to 5 Al and 1 Zr; C to 1 Al (×4)"}}, "at_the_top": {"bonds_to_the_slab_Å": {"Zr1–Al(s)": [2.67, 2.79, 2.84, 2.84, 2.88], "Zr1–Zr(s)": [3.76], "C2–Al(s)": [2.06], "C8–Al(s)": [2.44], "C10–Al(s)": [2.34]}, "own_bonds_Å": {"C2–C5": 1.48, "C5–C6": 1.42, "C6–C8": 1.41, "C8–C10": 1.44, "C5–C12": 1.42, "C10–C12": 1.43}, "bader_charge_e": -0.7, "bader_charges_e": {"Zr1": 0.64, "C2": -0.57, "C5": -0.03, "C6": -0.08, "C8": -0.23, "C10": -0.32, "C12": -0.09}, "work_function_eV": {"clean": 4.21, "with_it": 4.03}, "d_band_centre_of_the_bonded_atoms_when_clean_eV": 1.24, "largest_move_of_a_slab_atom_Å": 0.42, "wavenumbers_cm-1": "102i 74 91 97 131 148 174 180 288 320 446 537 596 628 637 652 736 752 801 819 918 957 982 1000 1024 1042 1190 1220 1314 1316 1386 1395 1451 2944 2956 3000 3092 3102 3118", "structure_Å": "Zr1 0.00 0.00 1.13; C2 1.60 4.26 2.29; H3 0.64 3.90 2.71; H4 1.86 5.21 2.79; C5 2.68 3.26 2.38; C6 4.07 3.54 2.31; H7 4.50 4.54 2.30; C8 4.79 2.34 2.24; H9 5.87 2.21 2.35; C10 3.84 1.25 2.23; H11 4.10 0.21 2.45; C12 2.55 1.85 2.37; H13 1.61 1.31 2.55; Zr(s) 1.78 2.03 -1.49; Al(s) -0.14 -0.04 -1.54; Al(s) -2.61 0.45 0.11; Al(s) -0.68 2.47 0.04; Al(s) 0.43 -2.53 -0.18; Al(s) 2.40 -0.54 -0.29; Al(s) 1.31 4.54 0.27; Al(s) 4.39 1.52 -0.02"}}, "run_times": ["a search for a fragment's poses with the learned potential PET-MAD (97 atoms): 785 s on 16 vCPUs (AMD EPYC).", "a search for a step's saddles with the learned potential PET-MAD (97 atoms): 3,654 s on 16 vCPUs (Intel Xeon).", "rev-vdW-DF2 search for a saddle and its ends in our DFT code, with the learned potential PET-MAD choosing the steps, 2 runs (97 atoms): 528 to 841 s each on 16 vCPUs (AMD EPYC, Intel Xeon).", "rev-vdW-DF2 relaxation of a slab in our DFT code (84 atoms): 34 s on 16 vCPUs (Intel Xeon).", "rev-vdW-DF2 single point on a slab in our DFT code, with a search for lower electronic states, 3 runs (84 to 97 atoms): 63 to 334 s each on 16 vCPUs (AMD EPYC, Intel Xeon).", "r²SCAN+rVV10 single point on a slab in our DFT code, with a search for lower electronic states, 2 runs (84 to 97 atoms): 99 to 292 s each on 16 vCPUs (AMD EPYC, Intel Xeon).", "optB88-vdW single point on a slab in our DFT code, with a search for lower electronic states, 2 runs (84 to 97 atoms): 56 to 64 s each on 16 vCPUs (AMD EPYC, Intel Xeon).", "RPBE single point on a slab in our DFT code, with a search for lower electronic states, 2 runs (84 to 97 atoms): 29 to 31 s each on 16 vCPUs (AMD EPYC).", "searches for saddles and their ends with a learned potential, and not DFT (97 atoms): 40 s on one shared H100.", "rev-vdW-DF2 force constants of an adsorbate by finite differences in our DFT code, 3 runs (97 atoms): 269 to 878 s each on 16 vCPUs (AMD EPYC, Intel Xeon)."]}